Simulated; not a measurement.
{"formula": "La2Ti3O9", "space_group": "P2_1", "property": "relaxed structure and formation energy", "method": {"name": "r²SCAN", "program": "dft", "known_error": "On oxides and halides in our tests, it missed measured formation enthalpies by 0.07 eV per atom and volumes by 1% on average. Its competing phases and elements may have used any of our builds. Put on one zero, their energies agreed within 0.13 meV per atom in nine of ten, but about one magnetic run in fifty ended in another state."}, "notes": ["The hull is built from a list of measured and predicted phases of these elements, in the same method. Most of those were relaxed by a learned potential and then loosely by DFT, which in a few left the potential's cell as it was.", "In our tests the cohesive energies of 22 transition metals missed by 0.4 eV per atom on average, and a compound carries its elements' errors in proportion.", "A label such as La1 counts that element's sites, in the structure's order.", "The formation energy is relative to double hcp La, ω-Ti (lower in r²SCAN than its usual form) and O₂ molecules.", "In a wide-gap oxide of Ti, V, Nb, Ta, Mo or W, the gap in r²SCAN is typically 0 to 15% below the measured edge of absorption, by our tests."], "caution": "Some of these results are doubtful; see the notes after them.", "structure": {"cell": {"a": 8.482, "b": 5.816, "c": 8.754, "beta": 113.81}, "sites": [["La", "2a", 0.2022, 0, 0.0852], ["La", "2a", 0.1789, 0.5115, 0.7419], ["Ti", "2a", 0.0988, 0.4643, 0.3055], ["Ti", "2a", 0.4737, 0.9357, 0.8146], ["Ti", "2a", 0.4956, 0.7334, 0.4771], ["O", "2a", 0.0048, 0.2453, 0.1458], ["O", "2a", 0.0085, 0.724, 0.1933], ["O", "2a", 0.0263, 0.3773, 0.458], ["O", "2a", 0.3126, 0.3708, 0.0311], ["O", "2a", 0.3275, 0.8671, 0.908], ["O", "2a", 0.3466, 0.9755, 0.3924], ["O", "2a", 0.3423, 0.4632, 0.3785], ["O", "2a", 0.4073, 0.7038, 0.6655], ["O", "2a", 0.4345, 0.2205, 0.7035]], "relaxed_in": "r²SCAN", "before_relaxation": {"source": "a calculated one from the Alexandria database", "space_group": "P2_1", "cell": {"a": 8.525, "b": 5.938, "c": 8.672, "beta": 110.9}, "sites": [["La", "2a", 0.1829, 0, 0.0766], ["La", "2a", 0.2028, 0.4969, 0.7599], ["Ti", "2a", 0.1061, 0.4781, 0.3112], ["Ti", "2a", 0.4767, 0.926, 0.8149], ["Ti", "2a", 0.4925, 0.7398, 0.4718], ["O", "2a", 0.0041, 0.2457, 0.1687], ["O", "2a", 0.0101, 0.7197, 0.1789], ["O", "2a", 0.0416, 0.4593, 0.48], ["O", "2a", 0.3101, 0.3586, 0.0413], ["O", "2a", 0.3413, 0.8503, 0.926], ["O", "2a", 0.3467, 0.9597, 0.38], ["O", "2a", 0.349, 0.461, 0.3821], ["O", "2a", 0.4043, 0.701, 0.6647], ["O", "2a", 0.4158, 0.2038, 0.7001]]}}, "values": {"formation_energy_eV_per_atom": -3.486, "energy_above_hull_meV_per_atom": 90, "cohesive_energy_eV_per_atom": 6.88, "band_gap_eV": 3.21, "gap_is_direct": true, "least_direct_gap_eV": 3.21, "density_g_per_cm3": 4.75, "volume_Å3_per_atom": 14.11, "magnetic_order": "none", "dimensions_of_bonding": 3, "is_polar": true, "nearest_neighbours_Å": {"Ti–O": 1.75, "La–O": 2.34}, "neighbours": {"La1": "7 O at 2.34 to 2.73 Å [2 more O at 3.31 to 3.36 Å]", "La2": "8 O (6 at 2.42 to 2.55 and 2 at 2.86 to 2.88 Å)", "Ti1 and Ti2": "4 O at 1.75 to 1.90 Å [TiO₄ tetrahedron, angles 95 to 119°]", "Ti3": "6 O at 1.84 to 2.08 Å [TiO₆ octahedron, uneven bonds, angles 80 to 102°]", "O1 and O2": "1 Ti at 1.80 to 1.82 Å and 3 La at 2.42 to 2.73 Å", "O3": "1 Ti at 1.75 Å and 2 La at 2.42 and 2.86 Å", "O4 and O5": "1 Ti at 1.78 to 1.81 Å and 2 La at 2.34 to 2.55 Å", "O6": "2 Ti at 1.84 and 2.03 Å (99° apart) and 1 La at 2.47 Å", "O7": "3 Ti (1 at 1.90, 1 at 1.97 and 1 at 2.00 Å)", "O8": "2 Ti at 1.80 and 2.08 Å (114° apart) and 1 La at 2.55 Å", "O9": "2 Ti at 1.88 and 1.90 Å (115° apart) and 1 La at 2.88 Å"}, "shortest_distances_of_other_pairs_Å": {"Ti–Ti": 2.93, "La–Ti": 3.35}, "lowest_mixture_of_other_formulas": [{"formula": "La2Ti4O11", "space_group": "C2/c", "share_of_atoms": 0.607, "formation_energy_eV_per_atom": -3.536, "structure_is_by_analogy": true}, {"formula": "La2Ti2O7", "space_group": "P2_1", "share_of_atoms": 0.393, "formation_energy_eV_per_atom": -3.639, "structure_is_from": "the Materials Project"}], "energy_above_that_mixture_meV_per_atom": 90}, "notes_on_the_results": {"notes": ["DFT reaches this structure both by itself and after a learned potential has taken the relaxation's first steps. No distortion of lower symmetry was looked for, except any that an order of spins or orbitals brings, so the crystal may be unstable against one.", "The crystal's relaxation moved far from the starting structure.", "Through its 7 O, La1 shares edges with 5 La and 1 Ti, and corners with 6 Ti. Through its 8 O, La2 shares edges with 3 La and 2 Ti, and corners with 2 La and 6 Ti. Through its 4 O, Ti1 shares edges with 2 La, and corners with 4 La and 2 Ti (Ti–O–Ti 125 to 127°). Through its 4 O, Ti2 shares an edge with 1 La, and corners with 4 La and 2 Ti (Ti–O–Ti 114 to 115°). Through its 6 O, Ti3 shares edges with 2 Ti, and corners with 4 La and 4 Ti (Ti–O–Ti 114 to 127°).", "Another structure of this formula, one from the Materials Project in space group C2, lies 60 meV per atom below the crystal. That structure has a formation energy of −3.546 eV per atom and 12.5 Å³ per atom, and is listed with 28 atoms in its primitive cell. On its own mesh of k-points, that structure's gap is 2.5 eV in r²SCAN.", "No moments survive from a start with parallel spins.", "The band gap is direct, at Γ. The valence bands are as high at the zone-boundary point k = (0.5, 0, 0), to within 0.01 eV. Here k is in the reciprocal axes of the conventional cell."]}, "run_times": {"relaxation_and_ground_state": ["The learned potential PET-MAD, first guess at the structure, which DFT may not use (28 atoms): 21 s on 4 vCPUs (AMD EPYC).", "r²SCAN single point, 3 runs (28 atoms): from 11 s (24 k-points, spin-polarised) to 23 s (96 k-points) on 16 vCPUs (AMD EPYC), summing to 47 s.", "r²SCAN relaxation, 2 runs (28 atoms, 8 steps): 20 s (24 k-points) and 22 s (18 k-points) on 16 vCPUs.", "r²SCAN single point with band energies, 2 runs (28 atoms, 24 k-points): 16 s (bands at 32 k-points) and 24 s (bands at 71 k-points) on 16 vCPUs (AMD EPYC).", "Together these used 36 vCPU-minutes."]}}